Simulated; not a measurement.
{"formula": "TiSeS", "space_group": "P3m1", "property": "plasma frequency and Fermi velocity", "method": {"name": "r²SCAN+rVV10", "program": "The DFT code and BoltzTraP2 26.3.1", "known_error": "In our tests on 28 metals, its plasma frequencies missed the measured ones by 13% in the median and were mostly too high, most of all in the magnets Fe and FeSn, at 1.7 and 2.6 times the measured."}, "notes": ["BoltzTraP2 interpolated the bands from 2555 irreducible k-points. The sums over the Fermi surface are at 300 K, without spin–orbit coupling. The plasma frequency is Drude's, unscreened. All electrons are taken to have one mean free path λ, which isn't calculated. Correlations that make electrons heavier are left out."], "caution": "Some of these results are doubtful; see the notes after them.", "values": {"plasma_frequency_eV": 1.13, "rms_fermi_velocity_1e5_m_per_s": 3.0, "resistivity_times_mean_free_path_1e-16_ohm_m2": 137, "lowest_plasma_frequency_eV": 0.4, "highest_plasma_frequency_eV": 1.35, "resistivity_times_mean_free_path_along_best_axis_1e-16_ohm_m2": 99.7, "resistivity_times_mean_free_path_along_worst_axis_1e-16_ohm_m2": 520}, "structure": {"cell": {"a": 3.476, "c": 5.932}, "sites": [["Ti", "1a", 0, 0, 0], ["Se", "1b", "1/3", "2/3", 0.268], ["S", "1c", "2/3", "1/3", 0.7752]], "relaxed_in": "r²SCAN+rVV10", "starting_structure": "a calculated one from the Materials Project"}, "ground_state": {"method": "r²SCAN+rVV10", "program": "dft", "energy_above_hull_meV_per_atom": 0, "magnetic_order": "none"}, "notes_on_the_results": {"notes": ["The plasma frequency is 1.35 eV in the ab plane and 0.40 along c, with a root mean square of 1.13. On their own k-mesh, these sums have 0.11 states per eV and atom at the Fermi level.", "The resistivity times λ is 99.7 × 10⁻¹⁶ Ω m² in the ab plane and 520 along c, with a harmonic mean of 137.", "In this method it has few carriers, whose number rests on a slight overlap of the bands, so these figures are only rough.", "The remaining notes are on the crystal's structure and ground state.", "The ground state's bands, in r²SCAN+rVV10, touch or overlap only slightly, and that functional can close a real gap."]}, "run_times": {"this_property": ["r²SCAN+rVV10 single point with band energies, 5 runs (3 atoms, 847 k-points): from 12 s to 25 s (both of those: bands at 320 k-points) on 4 vCPUs (AMD EPYC), summing to 99 s.", "r²SCAN+rVV10 single point with band energies, 2 runs (3 atoms, 847 k-points): 9 s (bands at 991 k-points) and 15 s (bands at 2,555 k-points) on 16 vCPUs (AMD EPYC).", "BoltzTraP2, band interpolation and Boltzmann transport, 4 runs (3 atoms, 5 bands): from 5 s (147 irreducible k-points) to 45 s (2,555 irreducible k-points) on 4 vCPUs (AMD EPYC), summing to 64 s.", "Together these used 17 vCPU-minutes."]}}